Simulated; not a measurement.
{"formula": "SiO2", "space_group": "C2/c", "property": "point defect", "of": {"defect": "As on Si's site", "site": ["Si", "8f", 0.1666, 0.2518, 0.1533]}, "method": {"name": "DD-RSH-CAM supercell at one k-point, with the atoms held where r²SCAN left them after a search in PBEsol, and corrected for its size", "program": "VASP 6.6.1, with our DFT code for the band gap and the permittivities, and pydefect 0.10.1 for the correction", "known_error": "Seventeen donors' levels were 0.19 eV from measured ones on average, but the six deeper than 0.1 eV were 0.4 off and the worst 1.7."}, "notes": ["Only the nearest neighbours are listed, so longer bonds may be left out.", "The remaining notes are on the crystal's structure and ground state.", "The gap in r²SCAN is typically 20 to 30% too narrow, by our tests."], "caution": "Some of these results are doubtful; see the notes after them.", "structure": {"cell": {"a": 13.786, "b": 4.867, "c": 8.708, "beta": 128.84}, "sites": [["Si", "4e", 0, 0.0317, 0.25], ["Si", "8f", 0.1666, 0.2518, 0.1533], ["O", "8f", 0.0638, 0.2249, 0.1853], ["O", "8f", 0.1059, 0.1607, 0.9315], ["O", "8f", 0.2121, 0.4331, 0.6867]], "relaxed_in": "r²SCAN", "starting_structure": "a measured one from the Crystallography Open Database"}, "values": {"host_band_gap_eV": 10.88, "stable_charges": [1, 0, -1], "transition_levels": [{"charges": "+1/0", "above_valence_band_eV": 6.84, "below_conduction_band_eV": 4.04}, {"charges": "0/-1", "above_valence_band_eV": 6.84, "below_conduction_band_eV": 4.04}]}, "ground_state": {"method": "r²SCAN", "program": "our DFT code", "energy_above_hull_meV_per_atom": 0, "magnetic_order": "none"}, "notes_on_the_results": {"notes": ["Charges from +1 to −1 were calculated, in a supercell of 72 atoms whose images lie 9.7 Å apart. There, at one mean-value k-point, away from Γ, VASP relaxed 13 defect structures with PBEsol, and then, with r²SCAN, the best at each charge that the defect held. A relaxation stops, often at its first step in the second functional, once it is predicted to gain under 4 meV more in the first or 8 meV in the second, and that gain is counted. One that runs out of steps may have up to 50 meV left. The size correction (after Kumagai and Oba) uses a static permittivity of 4.2 to 4.6 by axis. Of two sites it is on the one that is lowest at a charge of +1, by 0.02 eV in PBEsol. Its other charges were started only there, and on another site its levels may differ.", "VASP then ran DD-RSH-CAM on three of the defect's structures and on the perfect cell, with the atoms held. Those are the states that were stable in r²SCAN or might become so, and the hybrid hasn't tested any other charge. The valence-band top is the perfect cell's highest level, moved by r²SCAN's step from its k-point to the true top, and the gap of 10.9 eV is DD-RSH-CAM's by our DFT code. DD-RSH-CAM's share of exact exchange falls from 100% at short range to 42% at long range, which is the inverse of the crystal's electronic permittivity, and is half way between at 0.3 Å.", "As the Fermi level rises through the gap, the defect's charge goes from +1 to 0, then −1. (+1/0) lies 6.84 eV above the valence-band top and 4.04 eV below the conduction-band bottom. (0/−1) lies 6.84 eV above the valence-band top and 4.04 eV below the conduction-band bottom.", "Counting from the valence-band top, the study from r²SCAN's energies, in HSE06's gap of 7.8 eV, has (+1/0) at 4.23 eV; (0/−1) at 4.53 eV. That puts (+1/0) 3.55 eV and (0/−1) 3.24 eV below HSE06's conduction-band bottom.", "At a charge of +1, it has 4 O at 1.68 Å, where Si had 4 O at 1.61 Å. At a charge of 0, with one unpaired electron and 88% of the atoms' spin on two O and one As, it has 4 O at 1.74 to 1.87 Å, where Si had 4 O at 1.61 Å, and lies 0.3 Å off the site. At a charge of −1, it has 4 O at 1.80 to 2.07 Å, where Si had 4 O at 1.61 Å, and lies 0.5 Å off the site, and 2 O atoms have moved 0.7 to 0.9 Å off their sites.", "At a charge of −1, DD-RSH-CAM leaves a force of 1.2 eV/Å, net of any in the perfect cell, on an atom, so that state might gain up to some tenths of an eV by relaxing.", "The charge 0 is stable by only 0.01 eV, which is within this method's error, so it may not be stable at all. In our tests on nine oxides of Zn, Cd or main-group metals, DD-RSH-CAM's gap was always wider than the measured one, by 0.7 eV on average. So this gap may be too wide, and levels may lie nearer one edge or both than is given.", "Another form of this crystal is 2 meV per atom lower, so this one may be unstable to a distortion that this supercell can't hold."]}, "run_times": {"this_property": ["Our DFT code, r²SCAN DFPT permittivity and Born charges with their ground state (18 atoms, 45 k-points, further k-points of its own for the field's response): 10 s on 16 vCPUs (AMD EPYC).", "Our DFT code, RPA@r²SCAN dielectric matrix at one q-point with its ground state (18 atoms, 3 k-points, 949 empty bands, 150 eV screening cutoff): 20 s on 16 vCPUs (AMD EPYC).", "Our DFT code, DD-RSH-CAM single point (18 atoms, 30 k-points): 44 s on 16 vCPUs (AMD EPYC).", "Our DFT code, DD-RSH-CAM's screened stand-in single point with band energies (18 atoms, 30 k-points, bands at 1 k-point): 47 s on 16 vCPUs (AMD EPYC).", "Our DFT code, r²SCAN single point (18 atoms, 45 k-points): 8 s on 4 vCPUs (AMD EPYC).", "Our DFT code, HSE06 single point with band energies (18 atoms, 30 k-points, bands at 1 k-point): 49 s on 16 vCPUs (AMD EPYC).", "Our DFT code, r²SCAN single point with band energies (18 atoms, 108 k-points, bands at 4 k-points): 11 s on 4 vCPUs (AMD EPYC).", "Our DFT code, r²SCAN DFPT Γ-point phonons, permittivity and Born charges with their ground state (18 atoms, 45 k-points, further k-points of its own for the field's response): 22 s on 16 vCPUs (AMD EPYC).", "pydefect, finite-size charge corrections, 14 runs: 2 to 3 s each on 4 vCPUs (Intel Xeon), summing to 31 s.", "Its runs, timed or not, include those on the perfect crystal, and the semilocal search for the defect's structures."]}}